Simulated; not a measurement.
{"formula": "Pb5Zr4TiO15", "space_group": "Cm", "property": "relaxed structure and formation energy", "method": {"name": "r²SCAN", "program": "dft", "known_error": "On oxides and halides in our tests, it missed measured formation enthalpies by 0.07 eV per atom and volumes by 1% on average. Its competing phases and elements may have used any of our builds. Put on one zero, their energies agreed within 0.13 meV per atom in nine of ten, but about one magnetic run in fifty ended in another state."}, "notes": ["A learned potential took the relaxation's first steps, and DFT finished it. No distortion of lower symmetry was looked for, except any that an order of spins or orbitals brings, so the crystal may be unstable against one.", "The values with spin–orbit coupling rest on a further run, with no atom moved. All the others leave it out. In our tests on four compounds of Pb, formation energies lay 0.12 eV per atom below measured enthalpies on average without the coupling, and 0.03 below with it.", "The hull is built from a list of measured and predicted phases of these elements, in the same method. Most of those were relaxed by a learned potential and then loosely by DFT, which in a few left the potential's cell as it was.", "In our tests the cohesive energies of 22 transition metals missed by 0.4 eV per atom on average, and a compound carries its elements' errors in proportion.", "Without spin–orbit coupling, which lowers free atoms of Tl, Pb, Bi and Po, the cohesive energy is too high.", "A label such as Pb1 counts that element's sites, in the structure's order.", "The formation energy is relative to fcc Pb, ω-Zr (lower in r²SCAN than its usual form), ω-Ti (lower in r²SCAN than its usual form) and O₂ molecules.", "The relaxed crystal is itself among the listed phases, one from the Materials Project.", "In a wide-gap oxide of Ti, V, Nb, Ta, Mo or W, the gap in r²SCAN is typically 0 to 15% below the measured edge of absorption, by our tests.", "With spin–orbit coupling a gap in r²SCAN is usually too narrow, so it needn't be nearer the real one than the gap without."], "caution": "Some of these results are doubtful; see the notes after them.", "values": {"formation_energy_eV_per_atom": -2.671, "energy_above_hull_meV_per_atom": 34, "cohesive_energy_eV_per_atom": 6.04, "band_gap_eV": 3.32, "density_g_per_cm3": 7.8, "volume_Å3_per_atom": 14.38, "magnetic_order": "none", "formation_energy_with_spin_orbit_eV_per_atom": -2.609, "band_gap_with_spin_orbit_eV": 3.12, "dimensions_of_bonding": 3, "is_polar": true, "nearest_neighbours_Å": {"Ti–O": 1.83, "Zr–O": 2.03, "Pb–O": 2.4}, "neighbours": {"Pb1, Pb2 and Pb3": "9 O (3 at 2.40 to 2.43 and 6 at 2.97 to 3.06 Å) [distorted PbO₃ trigonal pyramid; 3 more O at 3.53 to 3.59 Å]", "Pb4 and Pb5": "9 O (3 at 2.40 to 2.45 and 6 at 2.80 to 3.04 Å) [more O from 3.35 Å]", "Zr1, Zr2, Zr3 and Zr4": "6 O at 2.03 to 2.20 Å [ZrO₆ octahedron, angles 79 to 100°]", "Ti": "6 O (4 at 1.83 to 2.01 and 2 at 2.38 Å) [TiO₆ octahedron, uneven bonds, angles 77 to 105°]", "O1 and O3": "1 Ti at 1.87 to 2.01 Å, 1 Zr at 2.05 to 2.20 Å and 3 Pb (1 at 2.40 to 2.41 and 2 at 3.00 Å)", "O2, O4, O5, O7, O8, O9 and O10": "2 Zr at 2.03 to 2.19 Å and 3 Pb (1 at 2.40 to 2.45 and 2 at 2.97 to 3.06 Å)", "O6": "2 Ti at 1.83 and 2.38 Å and 3 Pb (1 at 2.40, 1 at 2.80 and 1 at 2.96 Å)"}, "shortest_distances_of_other_pairs_Å": {"Pb–Zr": 3.28, "Pb–Ti": 3.32, "Pb–Pb": 3.82, "Zr–Ti": 4.0}, "lowest_mixture_of_other_formulas": [{"formula": "ZrO2", "space_group": "P2_1/c", "share_of_atoms": 0.48, "formation_energy_eV_per_atom": -3.742, "structure_is_from": "the Materials Project"}, {"formula": "PbO", "space_group": "P4/nmm", "share_of_atoms": 0.32, "formation_energy_eV_per_atom": -1.248, "structure_is_from": "the Materials Project"}, {"formula": "PbTiO3", "space_group": "P4mm", "share_of_atoms": 0.2, "formation_energy_eV_per_atom": -2.544, "structure_is_from": "the Materials Project"}], "energy_above_that_mixture_meV_per_atom": 34}, "structure": {"cell": {"a": 5.959, "b": 5.865, "c": 20.567, "beta": 90.74}, "sites": [["Pb", "2a", 0, 0, 0], ["Pb", "2a", 0.0004, 0, 0.204], ["Pb", "2a", -0.0019, 0, 0.7963], ["Pb", "2a", -0.0017, 0, 0.408], ["Pb", "2a", 0.9945, 0, 0.5936], ["Zr", "2a", 0.4425, 0, 0.704], ["Zr", "2a", 0.4457, 0, 0.315], ["Zr", "2a", 0.4443, 0, 0.9077], ["Zr", "2a", 0.4455, 0, 0.1115], ["Ti", "2a", 0.468, 0, 0.5099], ["O", "2a", 0.3956, 0, 0.6049], ["O", "2a", 0.4003, 0, 0.0126], ["O", "2a", 0.4, 0, 0.421], ["O", "2a", 0.3993, 0, 0.8088], ["O", "2a", 0.402, 0, 0.2165], ["O", "4b", 0.1554, 0.2525, 0.5147], ["O", "4b", 0.1613, 0.2368, 0.7122], ["O", "4b", 0.1637, 0.2364, 0.1196], ["O", "4b", 0.1655, 0.2375, 0.3231], ["O", "4b", 0.1624, 0.2363, 0.9157]], "relaxed_in": "r²SCAN", "before_relaxation": {"source": "a calculated one from the Materials Project", "space_group": "Cm", "cell": {"a": 6.046, "b": 5.934, "c": 20.783, "beta": 90.91}, "sites": [["Pb", "2a", 0, 0, 0], ["Pb", "2a", 0.0001, 0, 0.2018], ["Pb", "2a", 0.0002, 0, 0.7982], ["Pb", "2a", 0.0033, 0, 0.4068], ["Pb", "2a", 0.9993, 0, 0.5941], ["Zr", "2a", 0.4445, 0, 0.7056], ["Zr", "2a", 0.4459, 0, 0.3131], ["Zr", "2a", 0.4472, 0, 0.9085], ["Zr", "2a", 0.4475, 0, 0.1104], ["Ti", "2a", 0.4688, 0, 0.5096], ["O", "2a", 0.3969, 0, 0.6055], ["O", "2a", 0.4013, 0, 0.0122], ["O", "2a", 0.4007, 0, 0.4203], ["O", "2a", 0.4021, 0, 0.81], ["O", "2a", 0.4031, 0, 0.2146], ["O", "4b", 0.1537, 0.2466, 0.5142], ["O", "4b", 0.1621, 0.2325, 0.7141], ["O", "4b", 0.1633, 0.2316, 0.1175], ["O", "4b", 0.1628, 0.2321, 0.3205], ["O", "4b", 0.163, 0.2317, 0.9161]]}}, "notes_on_the_results": {"notes": ["Through their 9 O, Pb1 to Pb3 each share faces with 4 Zr, edges with 6 Pb and 3 Zr, and corners with 6 Pb. Through its 9 O, Pb4 shares faces with 3 Zr and 1 Ti, edges with 6 Pb, 1 Zr and 2 Ti, and corners with 6 Pb. Through its 9 O, Pb5 shares faces with 1 Zr and 3 Ti, edges with 6 Pb, 2 Zr and 1 Ti, and corners with 6 Pb. Through their 6 O, Zr1 and Zr2 each share faces with 4 Pb, edges with 3 Pb, and corners with 5 Zr (Zr–O–Zr 166 to 167°) and 1 Ti. Through their 6 O, Zr3 and Zr4 each share faces with 4 Pb, edges with 3 Pb, and corners with 6 Zr (Zr–O–Zr 166°). Through its 6 O, Ti shares faces with 4 Pb, edges with 3 Pb, and corners with 2 Zr and 4 Ti (Ti–O–Ti 165°).", "Another structure of this formula, one from the Materials Project in space group P1, lies 2 meV per atom above the crystal, which counts as a tie, and its volume is about 2% smaller.", "No moments survive from a start with parallel spins.", "Whether the band gap is direct is left open, since the calculated cell is nearly 5 copies of a smaller one, whose bands it folds together."]}, "run_times": {"relaxation_and_ground_state": ["The learned potential PET-MAD, first guess at the structure, which DFT may not use (25 atoms): 20 s on 4 vCPUs (Intel Xeon).", "r²SCAN single point, 3 runs (25 atoms): from 19 s (25 k-points) to 45 s (128 k-points) on 4 vCPUs, summing to 90 s.", "r²SCAN relaxation (25 atoms, 32 k-points, 9 steps): 58 s on 4 vCPUs (Intel Xeon Platinum 8488C).", "r²SCAN single point with band energies, 2 runs (25 atoms, 32 k-points): 40 s (bands at 24 k-points) and 50 s (bands at 62 k-points) on 4 vCPUs (Intel Xeon 6975P-C).", "r²SCAN+SOC single point with band energies (25 atoms, 25 k-points, bands at 9 k-points): 4 s on one H100 GPU.", "r²SCAN+SOC single point with band energies (25 atoms, 25 k-points, with a search for the band edges over many further k-points): 21 s on 16 vCPUs (AMD EPYC).", "Together these used 23 vCPU-minutes and 4 s of an H100."]}}